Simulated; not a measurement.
{"formula": "CaGe2", "space_group": "R-3m", "property": "phonon spectrum", "method": {"name": "harmonic phonons by finite displacements in r²SCAN", "program": "The DFT code for the forces and phonopy 4.13 for the interpolation, with our own scripts for the force constants and sums", "known_error": "In our tests on crystals that r²SCAN makes metals without moments, the entropy at 298 K was typically 2% from the measured one and at worst 13% too low (13 crystals), the highest optical frequency at Γ, without any longitudinal shift, typically 4% and at worst 14% (14), and the zone's boundary wasn't tested."}, "notes": ["The force constants are from frozen waves at 8 distinct wavevectors, on a superlattice that is at least 13 Å across.", "The electrons are smeared by 0.15 eV, which weakens any anomaly that comes from the Fermi surface.", "The sums over the modes are given whether or not the crystal survives to each temperature, and leave out anharmonicity, thermal expansion and the electrons' part.", "The k-points can move a metal's low modes far: in our tests a denser mesh raised one by half in one metal, and made a large imaginary one real in another.", "An instability that the Fermi surface causes between the calculated wavevectors could be missed, as could a weak one to a uniform strain.", "The Debye temperature is that of a Debye spectrum with the same mean frequency, and can lie far from the usual one, which rests on the sound waves.", "The dispersion's lines are in the reciprocal axes of the conventional cell, and run from Γ up to the wave that doubles the primitive cell. A point with * is interpolated, which is least sure for the lowest branches, and can make a real mode imaginary.", "Wavevectors q are in the reciprocal axes of the conventional cell."], "values": {"has_imaginary_modes": false, "highest_frequency_cm-1": 248, "optical_frequencies_at_gamma_cm-1": [144, 144, 222, 232, 232, 238], "frequencies_at_zone_boundary_cm-1": {"q = (1/2, 0, 1/2)": [71, 108, 134, 155, 160, 195, 216, 225, 237], "q = (0, 0, 3/2)": [72, 72, 117, 125, 125, 236, 238, 238, 238], "q = (0, 1/2, 1)": [86, 102, 122, 136, 169, 210, 218, 224, 244]}, "dispersion_cm-1": {"(ζ, 0, 0)": {"ζ = 0": [0, 0, 0, 144, 144, 222, 232, 232, 238], "ζ = 3/8*": [71, 100, 129, 151, 169, 174, 218, 226, 246], "ζ = 3/4": [72, 80, 112, 142, 167, 207, 216, 224, 236], "ζ = 9/8*": [70, 70, 102, 129, 145, 219, 231, 233, 241], "ζ = 3/2": [86, 102, 122, 136, 169, 210, 218, 224, 244]}, "(ζ, ζ, 0)": {"ζ = 0": [0, 0, 0, 144, 144, 222, 232, 232, 238], "ζ = 1/6*": [75, 83, 113, 153, 158, 183, 214, 228, 244], "ζ = 1/4": [101, 111, 123, 162, 166, 169, 212, 227, 237], "ζ = 1/3*": [110, 116, 121, 156, 169, 189, 208, 223, 229], "ζ = 1/2": [86, 102, 122, 136, 169, 210, 218, 224, 244]}, "(0, 0, ζ)": {"ζ = 0": [0, 0, 0, 144, 144, 222, 232, 232, 238], "ζ = 3/8*": [24, 24, 46, 142, 142, 224, 233, 233, 238], "ζ = 3/4*": [47, 47, 84, 136, 136, 229, 235, 235, 238], "ζ = 9/8*": [64, 64, 108, 129, 129, 234, 237, 237, 238], "ζ = 3/2": [72, 72, 117, 125, 125, 236, 238, 238, 238]}}, "density_of_states": {"bin_width_cm-1": 20, "percent_of_modes": [0, 0, 1, 5, 10, 13, 7, 10, 9, 7, 11, 22, 4]}, "mean_frequency_cm-1": 164, "mean_frequency_by_element_cm-1": {"Ca": 170, "Ge": 161}, "debye_temperature_of_the_mean_frequency_K": 315, "widest_gap_cm-1": 0, "zero_point_energy_meV_per_atom": 30.6, "vibrational_free_energy_meV_per_atom": {"50 K": 30, "100 K": 27, "200 K": 8, "298 K": -21, "600 K": -155, "1000 K": -391}, "vibrational_entropy_J_per_K_mol_atoms": {"50 K": 2.9, "100 K": 10.7, "200 K": 24.1, "298 K": 33.3, "600 K": 50.2, "1000 K": 62.8}, "isochoric_heat_capacity_J_per_K_mol_atoms": {"50 K": 6.7, "100 K": 15.9, "200 K": 22.0, "298 K": 23.5, "600 K": 24.6, "1000 K": 24.8}, "isochoric_specific_heat_at_298_K_J_per_g_K": 0.381, "mean_on_site_force_constant_N_per_m": {"Ca": 73, "Ge": 128}, "rms_displacement_along_one_axis_at_298_K_Å": {"Ca": 0.096, "Ge": 0.087}, "rms_displacement_along_one_axis_at_0_K_Å": {"Ca": 0.052, "Ge": 0.042}, "rms_displacement_by_axis_at_298_K_Å": {"Ca": {"c": 0.085, "perpendicular to c": 0.101}, "Ge": {"c": 0.085, "perpendicular to c": 0.088}}}, "structure": {"cell": {"a": 3.974, "c": 15.719}, "sites": [["Ca", "3a", 0, 0, 0], ["Ge", "6c", 0, 0, 0.2015]], "relaxed_in": "r²SCAN", "starting_structure": "a calculated one from the Materials Project"}, "ground_state": {"method": "r²SCAN", "program": "dft", "energy_above_hull_meV_per_atom": 0, "magnetic_order": "none"}, "notes_on_the_results": {"notes": ["The zone's boundary is listed only where a wave doubles the cell. The softest mode there has 83% of its kinetic energy on Ge and 17% on Ca, and moves the atoms mostly perpendicular to c. Ge moves furthest.", "The spectrum has no gap wider than 6 cm⁻¹."]}, "run_times": {"this_property": ["r²SCAN single point (3 atoms, 2,560 k-points): 21 s on 4 vCPUs (Intel Xeon).", "r²SCAN single point, 27 runs: from 26 s (3 atoms, 2,560 k-points) to 3.0 min (12 atoms, 640 k-points) on 16 vCPUs (Intel Xeon), summing to 32 min.", "phonopy, phonon spectrum and thermal properties from given force constants (3 atoms): 2 s on 4 vCPUs (Intel Xeon).", "phonopy, phonon density of states from given force constants (3 atoms): 2 s on 4 vCPUs (Intel Xeon).", "phonopy, phonon dispersion from given force constants (3 atoms): 1 s on 4 vCPUs (Intel Xeon).", "Together these used 8.6 vCPU-hours."]}}